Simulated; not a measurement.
{"property": "core-level binding energies and their shifts (XPS)", "surface": "α-cristobalite SiO₂(101) with 4.9 single silanols per nm²", "species": "CH2 (methylene), adsorbed whole. Its C is bonded to 1 O and 1 Si of the surface.", "structure_from": "r²SCAN+rVV10 in our DFT code relaxed it, after a search with a learned potential. It's the lowest structure found in which the adsorbate stays whole, but the search also met a lower product of a reaction. In that functional it lies at -0.53 eV from the clean slab and the free adsorbate.", "series": ["Core levels after adsorption of CHx on α-cristobalite SiO₂(101) with 4.9 single silanols per nm², changing the number of H", "Core levels after adsorption of CH2 on hydroxylated crystalline oxides, changing the oxide", "Core levels after adsorption of CH2 on hydroxylated SiO₂, changing its form and face", "Core levels after adsorption of CH2 on the metals, nitrides and oxides that meet in selective deposition, changing the surface"], "slab": "The slab was cut from the bulk crystal, with two sheets of tetrahedra. Its lowest layers are held at the bulk's places, and their cut bonds are capped with H. Its top was annealed with the learned potential PET-MAD-S 1.6, and r²SCAN+rVV10 then chose among several forms. Here its cell has 64 O, 32 Si, 18 H and C in all, on 1.63 nm², which makes 0.61 of the added species per nm².", "definition": "A binding energy is the energy that takes one electron out of that atom's core shell, with the other electrons relaxed and the nuclei held, as in the main line of an X-ray photoelectron spectrum (XPS). It counts from the clean face's vacuum level, with the substrate's own lines held where they are on the clean face, as spectra are aligned in practice. A measured spectrum counts from the sample's Fermi level, and so lies several eV lower, so it's the distances between the lines here, the substrate's included, that compare with one. A shift is this line less the other, so that a positive one is a higher binding energy. Its initial-state part is the change in the depth of the shell's Kohn–Sham level without a hole, and its final-state part is the rest, which is negative where the hole is better screened. Satellites, multiplets and vibrations are left out.", "method": "Plane-wave PAW DFT in VASP 6.6.1, in r²SCAN, HSE06 and PBEsol, all on that one structure, with a cutoff of 450 eV, real-space projectors, Gaussian smearing of 0.05 eV, the Γ point, and the Coulomb kernel cut off across the vacuum. The PAW files are O, Si_GW, H and C. Each energy is the difference of two self-consistent total energies, with and without the hole (ΔSCF). The hole is spherical and has no spin, and the rest of the core is frozen. The runs have no spin. The electron leaves the slab. Our own classical correction turns the thin slab, with a hole in every cell, into a thick solid with one hole. It treats the hole as a charge in a layered dielectric (after Komsa and Pasquarello, Phys. Rev. Lett. 110, 095505, 2013), whose permittivity is the slab's own answer to a field in r²SCAN. With a hole the bands' fillings are held, with few or no empty bands, so VASP's warnings of too few bands and of their order are expected. The energy is minimised until a step gains under 3 meV, or for at most 16 steps (twice, if those still gain over 30), in PBEsol from the ground state's orbitals, and then in each other functional from the last one's. That aims at the state which grows out of the ground state, though where the hole pulls an empty level down, electrons can drift into it. Charges are Bader's, from critic2, and count the hole's own. They're only a rough guide to a shift, since a hole makes its atom's basin swell, and the border between two atoms of one element moves easily. So a species' gain of Bader electrons overstates what the hole draws from the slab, most of all where its atom is bonded to the surface. A bond here is a distance within about 0.4 Å of the sum of two covalent radii.", "scale": "The calculation gives only differences, so each functional is made to match one measured line of each element, which no shift depends on: C 1s at 290.84 eV in CH4 gas (as given by Wang and Chong, 2025); O 1s at 539.9 eV in H2O gas (as given by Ozaki et al., 2016); Si 2p3/2 at 107.1 eV in SiH4 gas (our estimate from the 107.3 eV that Ozaki et al., 2016 give for Si 2p, which we take for the doublet's centre).", "known_errors": "Our lab check was on OH, water and small molecules on oxides, half of them on TiO₂. r²SCAN missed 14 measured shifts between two lines of one element in one sample by 0.30 eV on average, or 11% of their mean size (HSE06 by 0.31 eV and PBEsol by 0.29 eV), and by 1.1 at most, and had the right sign in 14 of the 14 of 0.2 eV or more. It missed 4 distances between lines of unlike elements by 0.34 eV on average, or 0.16% (HSE06 by 0.26 eV and PBEsol by 0.53 eV), and by 0.5 at most. That met our own marks. It had no case like this one, with such a species on this sort of substrate, so these values' errors may be larger. On the molecules by which we chose the PAW files, r²SCAN's shifts differed on average from those of all-electron PySCF, whose whole core relaxes, by 0.05 eV for C (1%; 10 molecules; 0.03 eV in the final-state part alone), 0.03 eV for O (2%; 8 molecules; 0.05 eV in the final-state part alone) and 0.18 eV for Si (7%; 6 molecules; 0.11 eV in the final-state part alone). In tests on a few insulators and semiconductors, a line moved by 0.03 eV on average and 0.16 at most with the holes twice as far apart, at the same coverage (21 holes, in PBEsol); by 0.03 eV on average and 0.10 at most with a thicker slab (9 holes, in PBEsol); by 0.01 eV on average and 0.08 at most with a finer k-mesh (15 holes, in PBEsol); by 0.03 eV on average and 0.13 at most with a cutoff of 600 eV and exact projectors (9 holes, in r²SCAN). Between our thin slabs of one compound, the distance of the substrate's own lines from each other varies by up to about 0.4 eV (0.7 in SrTiO₃). No shift of a surface species from a free molecule was checked against measurements, and such a one also has the error of the face's vacuum level. The lines are for this coverage, and include the field of the species in the other cells. In three PBEsol tests outside metals, a quarter of the coverage moved a line by 0.14 to 0.37 eV, or 14 to 27% of the species' change to the vacuum level. A line also depends on its structure: bonds 0.02 Å shorter moved one molecule's Hf 4f by 0.22 eV.", "substrate": {"about": "Its own lines are of a hole on one atom near the clean slab's middle, which is only 4 Å under its outermost atoms, moved by their initial-state shifts to the mean of that element's atoms there.", "binding_energy_eV": {"Si 2p3/2": {"r²SCAN": 108.64, "HSE06": 108.69, "PBEsol": 108.4}, "O 1s": {"r²SCAN": 537.97, "HSE06": 537.95, "PBEsol": 537.94}}, "electronic_permittivity_in_the_slab's_middle_in_r²SCAN": 2.2, "change_of_the_vacuum_level_from_the_clean_face's_in_r²SCAN_eV": -0.2}, "lines": [{"line": "C 1s", "atom": "C1", "which_is": "C in CH2, bonded to 2 H, and to O and Si of the surface", "atoms_like_it_with_itself": 1, "bond_lengths_ang": {"H": [1.08, 1.09], "surface O": [1.58], "surface Si": [2.01]}, "height_over_the_clean_face's_outermost_heavy_atom_ang": -0.9, "binding_energy_eV": {"r²SCAN": 291.32, "HSE06": 291.47, "PBEsol": 291.3}, "shifts": [{"from": "free CH4's C bonded to 4 H", "eV": {"r²SCAN": 0.48, "HSE06": 0.63, "PBEsol": 0.46}, "initial-state_part_in_r²SCAN_eV": 2.19, "final-state_part_in_r²SCAN_eV": -1.71}], "in_r²SCAN": {"bader_charge_without_and_with_the_hole_e": [-0.25, -0.78], "species'_gain_of_bader_electrons_with_the_hole": 0.62, "correction_for_the_hole's_images_already_included_eV": 1.94}}, {"line": "O 1s", "atom": "O2", "which_is": "surface O bonded to 2 Si, and to C of the species", "atoms_like_it_with_itself": 1, "bond_lengths_ang": {"Si": [1.72, 1.73], "species C": [1.58]}, "height_over_the_clean_face's_outermost_heavy_atom_ang": -1.8, "binding_energy_eV": {"r²SCAN": 539.92, "HSE06": 539.95, "PBEsol": 539.94}, "shifts": [{"from": "the substrate's own line", "eV": {"r²SCAN": 1.95, "HSE06": 2.0, "PBEsol": 2.0}, "initial-state_part_in_r²SCAN_eV": 2.3, "final-state_part_in_r²SCAN_eV": -0.35}], "in_r²SCAN": {"bader_charge_without_and_with_the_hole_e": [-1.46, -0.87], "correction_for_the_hole's_images_already_included_eV": 1.91}}, {"line": "Si 2p3/2", "atom": "Si3", "which_is": "surface Si bonded to 4 O, and to C of the species", "atoms_like_it_with_itself": 1, "bond_lengths_ang": {"O": [1.67, 1.68, 1.72, 1.73], "species C": [2.01]}, "height_over_the_clean_face's_outermost_heavy_atom_ang": -1.6, "binding_energy_eV": {"r²SCAN": 107.63, "HSE06": 107.68, "PBEsol": 107.39}, "shifts": [{"from": "the substrate's own line", "eV": {"r²SCAN": -1.02, "HSE06": -1.02, "PBEsol": -1.01}, "initial-state_part_in_r²SCAN_eV": -0.76, "final-state_part_in_r²SCAN_eV": -0.26}], "in_r²SCAN": {"bader_charge_without_and_with_the_hole_e": [3.18, 3.19], "correction_for_the_hole's_images_already_included_eV": 1.91}}], "agreement_of_the_functionals": {"shifts_whose_sign_they_agree_on": 3, "shifts_whose_sign_they_disagree_on": 0, "their_mean_span": "0.08 eV, or 7% of the shifts' mean size"}, "clean_face's_top_atoms'_binding_energies_in_r²SCAN_eV": ["O bonded to H and Si, 0.3 Å deep: 538.52", "Si bonded to 4 O, 1.4 Å deep: 108.74", "O bonded to 2 Si, 1.3 Å deep: 538.13", "Si bonded to 4 O, 1.8 Å deep: 108.64", "O bonded to 2 Si, 1.9 Å deep: 538.04", "Si bonded to 4 O, 2.3 Å deep: 108.73", "O bonded to 2 Si, 2.9 Å deep: 537.98", "Si bonded to 4 O, 2.9 Å deep: 108.63"], "structure": {"about": "In Å, with z along the outward normal. The atoms with lines are numbered, and the rest of the species and the slab's nearest atoms follow.", "cell_ang": [[12.857, 0.0, 0.0], [-2.052, 12.692, 0.0], [0.0, 0.0, 19.0]], "atoms": ["C1 0.00 0.00 0.00", "O2 -1.30 0.05 -0.88", "Si3 1.30 -1.38 -0.66", "H 0.38 1.01 -0.05", "H -0.39 -0.20 1.00", "O 1.96 -1.10 0.85", "O 2.01 -0.44 -1.84", "O -0.08 -2.19 -1.31", "Si -2.19 1.52 -0.80", "Si -1.53 -1.58 -1.41", "O 2.23 -2.81 -0.92", "H 2.80 -1.54 1.01", "O 1.41 2.73 1.07", "H -1.27 2.23 1.12", "O 1.93 2.20 -1.52", "H 2.04 2.11 1.44", "O -3.68 1.14 -1.22", "O -2.12 -1.50 -2.90", "O -2.13 2.01 0.74", "O -2.59 -2.24 -0.40", "O -1.51 2.58 -1.80", "Si 1.71 3.35 -0.40", "Si 2.86 0.92 -1.89", "Si 2.19 -4.35 -1.31", "O 0.36 4.15 -0.78", "O -0.51 0.02 -4.34"]}, "run_times": ["the ground state of a slab in VASP, in PBEsol and then r²SCAN and then HSE06, with its answer to a field (115 atoms): 682 s on 16 vCPUs (Intel Xeon).", "a core hole of a slab in VASP, in PBEsol and then r²SCAN and then HSE06, 3 runs (115 atoms): 546 to 626 s each on 16 vCPUs (AMD EPYC)."]}